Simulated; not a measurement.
{"formula": "CdGeN2", "space_group": "I-42d", "property": "Seebeck coefficient against doping and temperature", "of": {"carriers": "holes"}, "method": {"name": "Boltzmann equation at a constant relaxation time, on HSE06's bands with spin–orbit coupling, as our own script fitted them to its levels and r²SCAN's", "program": "The DFT code and BoltzTraP2 26.3.1", "known_error": "In our only tests with gaps over 1 eV in r²SCAN, on three oxides and TiCoSb, whose gaps reach 2.2 eV, it fell short of all 14 measured coefficients, typically by a third."}, "notes": ["BoltzTraP2 interpolated the bands from 232 k-points that symmetry leaves distinct, and misses further points near the edges by about 1 meV.", "Each mass is that of one parabolic band with as many holes and the same conductivity or Seebeck coefficient.", "The values without an axis are for grains of all orientations side by side.", "While one sign of carrier conducts, the coefficient depends on how the relaxation time changes with energy, and not on its length. The second set of values has scattering in proportion to the density of states, which in doped crystals missed measurements by more, nearly always falling short, and sometimes had the wrong sign.", "Doping only moves the Fermi level in the static crystal's bands, which is crude at 10²¹ per cm³. Phonon drag and polarons are left out, and whether the crystal can be so doped or so heated isn't calculated.", "The remaining notes are on the crystal's structure and ground state.", "The gap in r²SCAN is typically 20 to 30% too narrow, by our tests."], "caution": "Some of these results are doubtful; see the notes after them.", "values": {"net_doping_per_cm3": [1e+18, 1e+19, 1e+20, 1e+21], "seebeck_coefficient_microvolt_per_K": {"300 K": [634, 441, 275, 152], "600 K": [793, 595, 399, 214], "900 K": [838, 640, 442, 247]}, "seebeck_coefficient_with_scattering_by_density_of_states_microvolt_per_K": {"300 K": [433, 239, 76, 28], "600 K": [622, 424, 234, 99], "900 K": [722, 524, 330, 161]}, "seebeck_coefficient_by_axis_microvolt_per_K": {"a": {"300 K": [677, 482, 302, 157], "600 K": [804, 606, 408, 219], "900 K": [844, 646, 447, 251]}, "c": {"300 K": [570, 378, 223, 135], "600 K": [764, 566, 372, 200], "900 K": [821, 623, 425, 233]}}, "conductivity_over_relaxation_time_1e18_per_ohm_m_s": {"300 K": [0.027, 0.26, 2.4, 19], "600 K": [0.017, 0.17, 1.7, 16], "900 K": [0.014, 0.14, 1.4, 13]}, "conductivity_over_relaxation_time_by_axis_1e18_per_ohm_m_s": {"a": {"300 K": [0.024, 0.24, 2.4, 21], "600 K": [0.019, 0.19, 1.9, 18], "900 K": [0.016, 0.16, 1.6, 15]}, "c": {"300 K": [0.032, 0.31, 2.4, 14], "600 K": [0.014, 0.14, 1.4, 11], "900 K": [0.01, 0.1, 1.0, 9.3]}}, "fermi_level_below_the_valence_band_top_eV": {"300 K": [-0.1, -0.04, 0.03, 0.11], "600 K": [-0.31, -0.19, -0.07, 0.06], "900 K": [-0.54, -0.36, -0.18, 0.0]}, "conductivity_mass_in_electron_masses": {"300 K": [1.0, 1.1, 1.2, 1.5], "600 K": [1.6, 1.6, 1.6, 1.8], "900 K": [2.0, 2.0, 2.0, 2.1]}, "seebeck_mass_in_electron_masses": {"300 K": [3.0, 3.1, 3.9, 6.2], "600 K": [5.1, 5.1, 5.2, 5.4], "900 K": [4.8, 4.8, 4.8, 4.7]}, "highest_power_factor_over_relaxation_time_1e10_W_per_m_K2_s": {"300 K": 44, "600 K": 72, "900 K": 80}, "doping_at_that_power_factor_per_cm3": {"300 K": 1e+21, "600 K": 1e+21, "900 K": 1e+21}, "seebeck_coefficient_at_that_power_factor_microvolt_per_K": {"300 K": 152, "600 K": 214, "900 K": 247}, "gap_of_these_bands_eV": 2.03}, "structure": {"cell": {"a": 4.92, "c": 8.624}, "sites": [["Cd", "4a", 0, 0, 0], ["Ge", "4b", 0, 0, 0.5], ["N", "8d", 0.3186, 0.25, 0.125]], "relaxed_in": "r²SCAN", "starting_structure": "a calculated one from the Materials Project"}, "ground_state": {"method": "r²SCAN", "program": "dft", "energy_above_hull_meV_per_atom": 10, "magnetic_order": "none"}, "notes_on_the_results": {"notes": ["The bands are r²SCAN's, corrected by a fit to HSE06's own levels at 56 k-points. Near the edges the fit misses a point that is left out of it by about 3 meV, on average.", "The bands have a gap of 2.03 eV, against a gap of 1.23 eV in r²SCAN with spin–orbit coupling.", "Within 0.3 eV of their top, the valence bands have maxima at Γ (one valley), at a point near k = (0.63, 0, 0.01) (4 valleys, 0.04 eV lower) and at Γ (one valley, shared by 2 bands, 0.29 eV lower). Here k is in the reciprocal axes of the conventional cell. Valleys with a barrier of under 15 meV between them count as one.", "The highest power factor is sought among the dopings of 10¹⁷ to 10²¹ per cm³ that give the coefficient the carriers' own sign, and leave the Fermi level within 0.5 eV of the gap. At 300, 600 and 900 K it is still rising at one of those limits.", "The remaining notes are on the crystal's structure and ground state.", "The crystal lies 10 meV per atom above another structure of this formula, one from the Materials Project in space group Pna2_1."]}, "run_times": {"this_property": ["r²SCAN+SOC single point with band energies, 3 runs (8 atoms, 5×5×5 k-mesh): from 10 s (bands at 50 k-points) to 19 s (bands at 154 k-points) on 16 vCPUs, summing to 45 s.", "r²SCAN+SOC single point with band energies, 2 runs (8 atoms, 5×5×5 k-mesh): 12 s (bands at 3 k-points) and 18 s (bands at 8 k-points) on 4 vCPUs (AMD EPYC).", "Gaussian-process model of a hybrid's correction to the bands, 3 runs: 1 to 2 s each on 4 vCPUs (AMD EPYC), summing to 5 s.", "HSE06+SOC single point with band energies, 2 runs (8 atoms, 32 k-points, light settings): 49 s (bands at 20 k-points) and 54 s (bands at 28 k-points) on 16 vCPUs (AMD EPYC).", "BoltzTraP2, band interpolation and Boltzmann transport (8 atoms, 10 bands, 232 irreducible k-points): 21 s on 4 vCPUs (AMD EPYC).", "BoltzTraP2, band interpolation and search for valleys (8 atoms, 10 bands, 232 irreducible k-points): 18 s on 4 vCPUs (AMD EPYC).", "Together these used 44 vCPU-minutes."]}}